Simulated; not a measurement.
{"formula": "Ni", "space_group": "Fm-3m", "property": "the elastic constants, and the bulk, shear and Young's moduli", "method": {"name": "small strains, starting from the crystal as relaxed in OFR2", "program": "VASP 6.6.1", "run_in": "OFR2", "as_run": ["VASP strained the relaxed crystal, in OFR2."], "in_general": "The cell is strained slightly along each independent direction, its atoms are relaxed, and the elastic constants are read from the stresses, in the ground state's own method and magnetic order. The moduli are Hill's means for a dense polycrystal at 0 K. They say how a perfect crystal gives at first, and nothing of when it yields or breaks. Our DFT code, VASP or ABINIT gives the forces and stresses, and our own scripts fit the constants to them. Outside our DFT code they also relax the atoms, and they correct VASP's stress for its cutoff."}, "notes": ["VASP strained the relaxed crystal, in OFR2."], "caution": "Some of these results are doubtful; see the notes after them.", "structure": {"cell": {"a": 3.466}, "sites": [["Ni", "4a", 0, 0, 0]], "relaxed_in": "OFR2", "starting_structure": "a measured one from the Crystallography Open Database"}, "values": {"bulk_modulus_in_GPa": null, "shear_modulus_in_GPa": null, "Young's_modulus_in_GPa": null}, "notes_on_the_results": {"notes": ["Stiffness: no reliable result. A strained cell lies 0.5 meV per atom higher than it would if its stress were linear in the strain, so the stresses give no reliable elastic constants. That can happen where a strain lets an open shell's orbitals or spins settle into another state, or where the crystal is near an instability.", "A linear fit to the stresses all the same gives, in GPa, C₁₁ = 332, C₁₂ = 192, C₄₄ = 148 (atoms relaxed under strains of about 2%). Hill's mean of those gives a bulk modulus of 239 GPa and a shear modulus of 109 GPa. These numbers may be far off, and don't count as results."]}, "run_times": {"this_calculation": ["The learned potential PET-OMat, finite-difference Hessian to precondition DFT's relaxation, 3 runs (1 atom): 1 s each on 4 vCPUs (AMD EPYC), summing to 3 s.", "VASP, OFR2 relaxation in a fixed cell for the elastic constants, 2 runs (1 atom, 33×33×33 k-mesh, spin-polarised, 1 step): 3.4 to 3.9 min each on 32 vCPUs.", "VASP, OFR2 relaxation in a fixed cell for the elastic constants (1 atom, 33×33×33 k-mesh, spin-polarised, 1 step): 51 s on 16 vCPUs (Intel Xeon).", "Together these used 4.1 vCPU-hours."]}}